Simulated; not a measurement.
{"formula": "Ti3Cu2Ga4", "space_group": "C2/m", "property": "orbital make-up of the electronic states", "method": {"name": "r²SCAN, with Löwdin's projections of the states", "program": "our DFT code", "known_error": "In our tests on 61 crystals, our DFT code and VASP agreed within 0.05 eV on a centre and 1 point on a share nine times in ten, but another choice of orbitals often changes a share by 10 to 60% of itself, and typically moves a centre by 0.1 eV, or by 0.3 for an early metal's d and 0.7 for a metal's p."}, "notes": ["Our DFT code projects the states on free atoms' orbitals, made orthogonal by Löwdin's method, and our own script averages over energy, so counts and shares are approximate.", "A shell's centre is the mean energy of the middle 80% of its filled states, over all its element's atoms, and its marks are the means around their 10% and 90% points. Its count includes its share of the bonds, so a formally empty shell has one too.", "Energies are from the Fermi level, and states are counted down to −12 eV, or −17 for Ti 3d, Ga 4s and Ga 4p. A shell may have gaps between its marks, so its centre is a mean and needn't be a level. Weight in a distant band can pull a mark far out, and the centre too.", "Densities of states are of both spins, and are converged to about 5%, except beside narrow peaks and in dips. Those at the Fermi level are averaged over about 0.1 eV, so beside a steep edge they take in its tail.", "The rest of the states lies in shells that aren't named, such as most elements' outer s, or in no orbital, as between the atoms. Most metals' empty p shells aren't projected on, so their neighbours' counts and shares take in part of that weight."], "values": {"filled_shells": {"Ti 3d": {"electrons_per_atom": 2.9, "centre_eV": -1.61, "lower_mark_eV": -5.1, "upper_mark_eV": -0.2}, "Cu 3d": {"electrons_per_atom": 9.6, "centre_eV": -3.6, "lower_mark_eV": -4.4, "upper_mark_eV": -2.5}, "Ga 4s": {"electrons_per_atom": 1.1, "centre_eV": -7.18, "lower_mark_eV": -9.8, "upper_mark_eV": -2.9}, "Ga 4p": {"electrons_per_atom": 2.6, "centre_eV": -3.4, "lower_mark_eV": -7.6, "upper_mark_eV": -0.9}}, "states_at_the_fermi_level_per_eV_per_atom": 0.46, "mean_states_per_eV_per_atom_in_ranges_from_the_fermi_level": {"−1.5 to 0 eV": 0.6, "−0.3 to 0 eV": 0.55, "0 to 0.3 eV": 0.41, "0 to 1.5 eV": 0.72}, "shares_at_the_fermi_level_percent": {"Ti 3d": 75, "Ga 4p": 14, "Cu 3d": 6, "Ga 4s": 1, "the rest": 4}, "states_at_the_fermi_level_per_eV_per_atom_of_its_element": {"Ti 3d": 1.02, "Cu 3d": 0.12, "Ga 4s": 0.008, "Ga 4p": 0.15}}, "structure": {"cell": {"a": 9.299, "b": 4.17, "c": 7.785, "beta": 119.12}, "sites": [["Ti", "2a", 0, 0, 0], ["Ti", "4i", 0.3366, 0, 0.3305], ["Cu", "4i", 0.3885, 0, 0.7194], ["Ga", "4i", 0.0685, 0, 0.396], ["Ga", "4i", 0.2897, 0, 0.9478]], "relaxed_in": "r²SCAN", "starting_structure": "a calculated one from the Alexandria database"}, "ground_state": {"method": "r²SCAN", "program": "our DFT code", "energy_above_hull_meV_per_atom": 7, "magnetic_order": "none"}, "notes_on_the_results": {"notes": ["Within 1.5 eV of the Fermi level the density of states, per eV and atom and averaged over about 0.1 eV, is highest (1.35) at +0.90 eV. Within 1.5 eV of the Fermi level it is lowest (0.35) at +0.35 eV."]}, "run_times": {"this_property": ["Our DFT code, r²SCAN single point with density of states (9 atoms, 10×10×10 k-mesh, 18×18×18 k-mesh for the density of states): 77 s on 16 vCPUs (AMD EPYC)."]}}